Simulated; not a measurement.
{"formula": "BaPd2As2", "space_group": "I4/mmm", "property": "optical response and colour of a metal", "method": {"name": "r²SCAN", "program": "dft", "known_error": "In our tests on 21 metals, its reflectance near 633 nm missed the measured one by 4 percentage points in the median, but by 19 to 28 in copper, TiN and AuAl₂, and in an earlier test by 38 in VN."}, "notes": ["The spectrum is that of independent particles, without local fields or spin–orbit coupling. The free electrons' damping isn't calculated, but taken as 0.1 eV. The transitions between bands are smeared by 0.1 eV, and their lifetimes, which would smooth peaks and dips, are left out.", "A reflectance is a flat surface's at normal incidence, and the colour is that of its mirror reflection in daylight. They and ε are means over polarisations. The film is free-standing and has that mean ε, and the sunlight is AM1.5G. The sphere is far smaller than the wavelength, and a value for a range is a mean over photon energy.", "The lowest plasmon is taken as the first energy at which ε₁ rises through zero with an ε₂ under 2, or under 5 if that zero is sharp. The strongest peak of energy loss can lie far higher."], "caution": "The crystal's structure or ground state is in some doubt; see the notes after the results.", "structure": {"cell": {"a": 4.5, "c": 10.506}, "sites": [["Ba", "2a", 0, 0, 0], ["Pd", "4d", 0, 0.5, 0.25], ["As", "4e", 0, 0, 0.37]], "relaxed_in": "r²SCAN", "starting_structure": "a calculated one from the Materials Project"}, "values": {"unscreened_plasma_energy_of_free_electrons_eV": 4.76, "least_unscreened_plasma_energy_over_polarisations_eV": 4.3, "polarisation_of_plasmon_and_onset": "along c", "lowest_plasmon_eV": 3.01, "interband_onset_eV": null, "width_of_clear_window_above_plasmon_eV": 0.0, "reflectance_percent": {"450 nm": 42, "550 nm": 51, "633 nm": 55, "650 nm": 55}, "permittivity_at_633_nm": {"ε1": -3.6, "ε2": 14}, "interband_ε2": {"0.5 eV": 17, "0.75 eV": 13, "1 eV": 9.3, "1.25 eV": 13, "1.5 eV": 15, "2 eV": 13, "3 eV": 5.4, "5 eV": 6.6}, "plasmonic_quality_−ε1/ε2_at_633_nm": 0.26, "colour_CIELAB": {"L*": 76, "a*": 0, "b*": 9, "C*": 9}, "sunlight_absorbed_by_an_opaque_piece_percent": 48, "daylight_through_a_10_nm_film_percent": 42, "width_of_hyperbolic_range_eV": 0.0, "absorption_of_a_small_sphere_in_water_um2_per_um3": {"400 to 700 nm": 29, "700 to 1350 nm": 8.3}, "mean_interband_ε2_from_800_to_2500_nm": 13}, "ground_state": {"method": "r²SCAN", "program": "dft", "energy_above_hull_meV_per_atom": 25, "magnetic_order": "none"}, "notes_on_the_results": {"notes": ["The free electrons' plasma energy is 4.76 eV (4.3 across c and 5.6 along c). The plasmon is given for light polarised along c, where the crystal conducts best. With the transitions between bands, the lowest plasmon lies at 3.01 eV, where that polarisation's ε₁ rises through zero and ε₂, with the free electrons' part, is 2.4. With such a loss a zero counts only if its width is under a fifth of its energy, and this one's width is 0.52 eV. By axis, the lowest plasmons are: none under 8 eV (a zero at 1.17 eV is too damped) across c and 3.01 eV along c.", "Up to 8 eV, the mean ε₂ of the transitions between bands has local peaks of 15 at 1.7 eV and 7.8 at 4.2 eV. For light polarised along c, the ε₂ of the transitions between bands is already over 1 at 0.3 eV, the lowest energy that is looked at, so no onset is given. It is over 1 at the plasmon, so no clear window, in which it would stay under 1, opens there.", "At 633 nm, by axis, ε is −0.21 + 15i across c and −10 + 12i along c. Depending on the polarisation, it reflects 49% across c and 67% along c, a contrast of 18 points.", "Between 0.5 and 5 eV, a small sphere of it in water absorbs with its most prominent peak at 2.71 eV, where its cross-section for each volume is 53 μm² per μm³ and ε is −3.1 + 2.6i for the polarisation that absorbs most. The sphere's plasmon needs ε₁ near −3.5 and a small ε₂.", "From 6.64 eV to 8 eV, the highest that is looked at, ε₁ is negative for one polarisation and positive for another, and that is the widest of several such stretches. But to count as hyperbolic it has to be larger in size than ε₂ in both, and no such range is 0.05 eV wide. Within that stretch it comes nearest at 7.55 eV, where ε is 1.1 + 5.7i across c and −1.3 + 6.4i along c.", "The remaining notes are on the crystal's structure and ground state.", "The crystal lies 25 meV per atom above another structure of this formula, one from the Materials Project in space group I4/mmm too but with its atoms arranged differently."]}, "run_times": {"this_property": ["r²SCAN single point with independent-particle optics (5 atoms, 576 k-points, 46 empty bands): 3.5 min on 4 vCPUs (AMD EPYC)."]}}